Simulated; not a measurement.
{"title": "HCl breaking the Ge–Ge chain bond of (*Ge)(*GeH)₂Ge(OCH₃), on Ge(110), with one H on each top Ge atom", "sort": "cleavage of a chain bond", "process": "chemical etching, by neutral molecules or atoms in a vacuum, with no ions, light or solvent", "equation": "(*Ge)(*GeH)₂Ge(OCH₃) + HCl(g) → (*Ge)(*GeH)GeCl(OCH₃) + *GeH₂", "notation": "A star marks an atom that is bound to the rest of the solid, a dot a dangling bond, and (g) one molecule or atom in the gas.", "surface": "Ge(110), with one H on each top Ge atom. On the reacting Ge atom, OCH₃ took the place of H.", "molecules": ["HCl, hydrogen chloride"], "series": [{"series": "A molecule breaks one of a surface atom's bonds (the proton's relay: none; the surface: Ge(110), with one H on each top Ge atom; the site: 1; the bond: to *GeH (a chain bond); the atom's end groups: (OCH₃); the atom's bonds to the solid: 3)", "what_changes": "the etchant", "here": "HCl"}, {"series": "A molecule breaks one of a surface atom's bonds (the etchant: HCl; the proton's relay: none; the surface: Ge(110), with one H on each top Ge atom; the site: 1; the bond: to *GeH (a chain bond); the atom's bonds to the solid: 3)", "what_changes": "the atom's end groups", "here": "(OCH₃)"}, {"series": "A molecule breaks one of a surface atom's bonds (the etchant: HCl; the proton's relay: none; the atom's end groups: (OCH₃); the atom's bonds to the solid: 3; the kind of bond: one to the solid)", "what_changes": "the surface and its site", "here": "Ge(110), with one H on each top Ge atom; site 1; (*Ge)(*GeH)₂Ge(OCH₃); bond to *GeH (a chain bond)"}], "method": {"slab": "The slab was cut from the bulk crystal, with 5 atomic layers and an H-capped back. The lowest layer and its H are held. For this record DFT relaxed all but the 24 held atoms of the slab's 88 (Ge₆₀CH₂₆O), in a periodic cell of 12.00 by 11.31 Å at 90° (1.36 nm²) that is 25 Å high. The cell's sides and the held atoms' places were set beforehand, with our DFT code, another plane-wave PAW code.", "dft": "Plane-wave PAW DFT in VASP 6.6.1, with a cutoff of 500 eV, a 2×2 mesh of k-points shifted from Γ by 0.5 and 0.5 of a step, Gaussian smearing of 0.01 eV and a dipole correction. Each gas is one molecule in a box, at the same cutoff. The PAW datasets are VASP's C_GW_new, Cl_h, Ge_GW, Ge_d, H_GW and O_GW_new, whose projectors are applied in real space on slabs. Of an element's two, the one with the d shell as valence is for its atoms in the bonds that the search named, those that leave, those bound to N, O or F before the step, and a gas's. Structures were converged on r²SCAN+rVV10's own forces, to 0.045 eV/Å unless a doubt says otherwise, by our optimiser, in which a learned potential only chooses the next point. Each energy is then a single point from a fresh start, with its total moment held at a whole number. Where a closed shell on a slab had orbitals that polarise easily, or a narrow gap, a start with opposed moments was tried too, and a triplet if that won, if the gap was narrow or, in r²SCAN+rVV10, if one atom had filled and empty levels close together. A molecule with a small gap was tried at other total moments. Other methods began from r²SCAN+rVV10's moments, and on a slab kept an open shell's total. The lowest state is given, and that search can miss a lower one. The values in HSE06-D3(BJ), rev-vdW-DF2 and RPBE are such single points on r²SCAN+rVV10's structures, and not those methods' own minima or saddles. RPBE has no dispersion term, so can put a state that dispersion binds, as it does a large adsorbed molecule, far too high. Short launches in RPBE start each run, seed its spins, and print the charges of r²SCAN+rVV10's orbitals, which they then hold still. Their energies and forces, of which VASP can warn, aren't used. HSE06's exact exchange is on VASP's coarser grid (PRECFOCK = Fast), which by an estimate puts about 1% of such cases off by 0.02 to 0.05 eV, or over 10% of a small value.", "search": "Paths were searched with the potential PET-MAD (PET-MAD-S 1.6, learned from r²SCAN without spin), with D3(BJ) added. From 2 choices of reacting atoms it relaxed 102 poses with the bonds half made, tried to climb from 8 of them to saddles, and drove the bonds from 10 other starts, and found 6 paths, repeats included. 2 of the lowest paths were then tried in DFT. The record gives one that runs downhill from the gas if there is one, and otherwise the lowest, preferring those without side reactions. Each saddle has a negative curvature in DFT, and was followed down on both sides. A lower path, or another reaction altogether, may exist. Any barrier between the gas and the path's start wasn't searched for in DFT. Beside those counts, a second search from 25 new starts, with another learned potential, offered DFT one further path. The lowest product was also sought by a second search, from new starts. DFT also relaxed 2 adsorbed forms that were built with the acid's H aimed at the site's own O. That gave the adsorbed complex.", "clusters": "A value “on a cluster” is the slab's in HSE06-D3(BJ), plus the named method's less HSE06-D3(BJ)'s on H15ClGe6O, which is cut from each structure around the reacting atoms, with H on its 11 cut bonds. A gas is its own cluster. Those runs are PySCF's, all-electron and scalar-relativistic (X2C), with density fitting and no counterpoise correction. The functionals are in x2c-TZVPPall with added diffuse functions, and the VV10 and rVV10 terms are evaluated on densities that were converged without them. Whatever the cluster leaves out, such as most of a molecule's binding by dispersion, stays the hybrid's. As a test of the cut, the change from r²SCAN+rVV10 to HSE06-D3(BJ) in the barrier differs by 0.03 eV between cluster and slab, or 2% of that value. In six steps of deposition, ωB97M-V's values on a cluster lay a mean 0.07 eV (6%) from its values on the whole slab in our DFT code, mostly binding more, and 0.19 eV (25%) for one adsorption.", "zero_point_terms": "They are harmonic, from the vibrations of 12 atoms at and around the reacting bonds, with all the others held. DFT's are from central differences of 0.03 Å, which soften the turning of an X–H, so that a free H₂'s or HF's reads up to about 200i cm⁻¹. "}, "known_errors": ["Where 17 saddles from the same search were set against experiments, mostly for small molecules on silicon and metals, r²SCAN+rVV10's energy from the gas was off by 0.38 eV on average (70% of their mean size), and too low in 16. Against seven measured activation energies of eliminations from silanes, halodisilanes and germanes in the gas, r²SCAN+rVV10 with zero-point terms was off by 0.18 eV on average (8%), and missed our mark on the changes between like reactions (0.28 eV off, or about 100% of their mean size). On those molecules ωB97M-V (7%) and CCSD(T) (5%) met our marks. The highest step of one atom's removal didn't predict the measured activation energies of eight whole etches of Si and SiO₂, and missed our mark. Three of those, all by halogens or their atoms, had a stage for which no path to a stable product was found, and the other five were off by 0.8 eV on average (about 80%). These checks, and any counts of repeated searches, are from calculations in our DFT code, another code. The quickest 26 of 28 steps that were searched afresh in both codes had the same sort of outcome, though in one a search found only a part of the path. Their r²SCAN+rVV10 barriers and other energies differed by a mean 0.018 eV (under 2%), and by at most 0.05 eV but for two reaction energies (0.13 and 0.28 eV), whose searches probably found different products. The other 2 weren't compared.", "In a random 44 steps with a whole barrier, a harder search from another seed moved that by a mean 0.04 eV (3%), and lowered no highest saddle by over 0.05 eV, but in two it found only a barrier 0.3 or 0.5 eV (5 or 48%) higher. Of eight with a partial or stray path, it lowered one by 1.05 eV (75% of those barriers' mean). Of 11 with no barrier, it gave a saddle in one. ", "Energies are electronic ones, extrapolated to no smearing, with no zero-point, thermal or entropy terms and no spin–orbit coupling. They hold for this slab and coverage, and the slab's size wasn't varied for this case."], "reacting_bonds": {"mechanism_searched": "The reacting Ge atom gains Cl, and the Ge atom from which it parts gains H.", "site_and_mechanism": "directly", "bonds_to_form": ["Ge49–Cl89", "Ge57–H90"], "bonds_to_break": ["Cl89–H90", "Ge49–Ge57"]}, "outcome": "One saddle was found on the path.", "values": [{"quantity": "barrier", "definition": "The energy of the saddle less that of the adsorbed complex. The path itself starts 0.21 eV above the latter, and no barrier between those two was calculated.", "eV": {"r²SCAN+rVV10": 1.84, "HSE06-D3(BJ)": 1.97, "rev-vdW-DF2": 1.71, "RPBE": 1.86, "ωB97M-V on a cluster": 2.05}, "agreement": "The slab's 3 methods with dispersion span 0.26 eV, or 14% of r²SCAN+rVV10's value.", "zero_point_term_to_add_eV": {"r²SCAN+rVV10": -0.08}}, {"quantity": "saddle's energy from the gas", "definition": "The energy of the saddle less that of the reactants apart. It's negative where the saddle lies below the gas's level.", "eV": {"r²SCAN+rVV10": 1.46, "HSE06-D3(BJ)": 1.61, "rev-vdW-DF2": 1.36, "RPBE": 1.89, "ωB97M-V on a cluster": 1.76}, "agreement": "The slab's 3 methods with dispersion agree on the sign, and span 0.25 eV, or 17% of r²SCAN+rVV10's value. RPBE, without dispersion, has the same sign as r²SCAN+rVV10.", "zero_point_term_to_add_eV": {"r²SCAN+rVV10": -0.03}}, {"quantity": "reverse barrier", "definition": "The energy of the saddle less that of the path's end.", "eV": {"r²SCAN+rVV10": 0.98, "HSE06-D3(BJ)": 1.08, "rev-vdW-DF2": 0.8, "RPBE": 0.57, "ωB97M-V on a cluster": 1.26}, "agreement": "The slab's 3 methods with dispersion span 0.28 eV, or 29% of r²SCAN+rVV10's value.", "zero_point_term_to_add_eV": {"r²SCAN+rVV10": -0.08}}, {"quantity": "adsorption energy", "definition": "The energy of the adsorbed complex less that of the reactants apart. It's negative where the gas binds, before it reacts. Only places near the reacting sites were searched.", "eV": {"r²SCAN+rVV10": -0.38, "HSE06-D3(BJ)": -0.37, "rev-vdW-DF2": -0.35, "RPBE": 0.03, "ωB97M-V on a cluster": -0.29}, "agreement": "The slab's 3 methods with dispersion agree on the sign, and span 0.03 eV, or 8% of r²SCAN+rVV10's value.", "zero_point_term_to_add_eV": {"r²SCAN+rVV10": 0.05}}, {"quantity": "reaction energy", "definition": "The energy of the path's end less that of the reactants apart. It's negative where the step releases energy. The product is the minimum in which this path ends, and may not be the lowest.", "eV": {"r²SCAN+rVV10": 0.48, "HSE06-D3(BJ)": 0.52, "rev-vdW-DF2": 0.55, "RPBE": 1.31, "ωB97M-V on a cluster": 0.5}, "agreement": "The slab's 3 methods with dispersion agree on the sign, and span 0.07 eV, or 15% of r²SCAN+rVV10's value. RPBE, without dispersion, has the same sign as r²SCAN+rVV10.", "zero_point_term_to_add_eV": {"r²SCAN+rVV10": 0.05}}], "rate_constants": {"about": "log₁₀ of rates in s⁻¹ over one saddle at one site, by harmonic transition-state theory. Each takes its method's energies, and r²SCAN+rVV10's quantum vibrations of the atoms that the zero-point terms cover, with those under 50 cm⁻¹ raised to that. The spread is that of the methods with dispersion. It isn't the whole error, since tunnelling, other paths, anharmonic motion and the other atoms' entropy are left out. None is given where a barrier is too low for the theory, or from a molecule that the method binds by under 3kT. They haven't been checked against measurements, and aren't rates of growth or etching.", "tables": [{"of": "From the gas over the saddle. It's for a free site and an ideal gas at 1 Torr, and holds while adsorbed molecules mostly desorb again. None is given where they would mostly fill the site.", "rates": [{"celsius": 25, "log10_per_second": {"r²SCAN+rVV10": -21.3, "HSE06-D3(BJ)": -23.8, "rev-vdW-DF2": -19.6, "RPBE": -28.5, "ωB97M-V on a cluster": -26.4}, "spread_in_decades": 6.8}, {"celsius": 250, "log10_per_second": {"r²SCAN+rVV10": -10.9, "HSE06-D3(BJ)": -12.3, "rev-vdW-DF2": -9.9, "RPBE": -15.0, "ωB97M-V on a cluster": -13.8}, "spread_in_decades": 3.9}, {"celsius": 600, "log10_per_second": {"r²SCAN+rVV10": -5.2, "HSE06-D3(BJ)": -6.0, "rev-vdW-DF2": -4.6, "RPBE": -7.7, "ωB97M-V on a cluster": -6.9}, "spread_in_decades": 2.3}]}, {"of": "From the adsorbed complex over the saddle. The molecule can desorb instead, so this doesn't rank gases by how readily they react.", "rates": [{"celsius": 25, "log10_per_second": {"r²SCAN+rVV10": -17.3, "HSE06-D3(BJ)": -19.6, "rev-vdW-DF2": -15.1, "RPBE": null, "ωB97M-V on a cluster": -20.9}, "spread_in_decades": 5.8}, {"celsius": 250, "log10_per_second": {"r²SCAN+rVV10": -4.3, "HSE06-D3(BJ)": -5.7, "rev-vdW-DF2": -3.1, "RPBE": null, "ωB97M-V on a cluster": -6.4}, "spread_in_decades": 3.3}, {"celsius": 600, "log10_per_second": {"r²SCAN+rVV10": 2.6, "HSE06-D3(BJ)": 1.8, "rev-vdW-DF2": 3.3, "RPBE": null, "ωB97M-V on a cluster": 1.3}, "spread_in_decades": 2.0}]}, {"of": "Backwards from the path's end over the saddle.", "rates": [{"celsius": 25, "log10_per_second": {"r²SCAN+rVV10": -2.7, "HSE06-D3(BJ)": -4.4, "rev-vdW-DF2": 0.3, "RPBE": 4.2, "ωB97M-V on a cluster": -7.5}, "spread_in_decades": 7.8}, {"celsius": 250, "log10_per_second": {"r²SCAN+rVV10": 4.0, "HSE06-D3(BJ)": 3.0, "rev-vdW-DF2": 5.7, "RPBE": 7.9, "ωB97M-V on a cluster": 1.3}, "spread_in_decades": 4.4}, {"celsius": 600, "log10_per_second": {"r²SCAN+rVV10": 7.6, "HSE06-D3(BJ)": 7.0, "rev-vdW-DF2": 8.6, "RPBE": 10.0, "ωB97M-V on a cluster": 6.0}, "spread_in_decades": 2.6}]}]}, "notes": ["A separate search over sites and conformers found no product of this equation alone that lies more than 0.05 eV below this path's."], "states": {"about": "All of these are r²SCAN+rVV10's, unless a key names another method. An atom's number is its place in the cell, and a bonded neighbour is any atom within about 1.3 times the sum of the covalent radii, which at a saddle can be a mere contact. Energies count from the surface before the step, with any arriving gas far away. An imaginary wavenumber is from DFT's curvature along a direction that the optimiser's model gave, so its size is roughly a lower limit. Stiff vibrations are the harmonic ones above 1300 cm⁻¹, of the atoms around the reacting bonds alone. A slab's gap and edges are those of the whole thin slab at its k-points, surface states and underside included, so they aren't the material's own. Those points omit Γ, so they can overstate even the slab's gap, and serve only to compare states. Where a molecule has no bound empty level, its LUMO is a state of its box. The dipole is the whole cell's, and is positive where its positive end is on top. Bader's charges are left out where their basins were doubtful, and on a slab with covalent bonds between like atoms, where their signs can mislead. Hirshfeld's are on another scale, and are usually several times smaller. ", "in_order": [{"state": "the surface before the step", "is": "a minimum", "lengths_Å": {"Ge49–Ge57": 2.44}, "stiff_vibrations_per_cm": [2035, 2038, 2061], "bonded_neighbours_Å": {"Ge49": "O84 1.81, Ge45 2.43, Ge55 2.44, Ge57 2.44", "Ge57": "H80 1.54, Ge51 2.43, Ge40 2.44, Ge49 2.44"}, "hirshfeld_charges_e": {"Ge49": 0.16, "Ge57": 0.05}, "gap_eV": {"r²SCAN+rVV10": 2.14, "HSE06-D3(BJ)": 2.48}, "band_edges_from_the_vacuum_eV": {"r²SCAN+rVV10": {"highest_filled": -4.85, "lowest_empty": -2.71}, "HSE06-D3(BJ)": {"highest_filled": -5.02, "lowest_empty": -2.54}}, "dipole_e_Å": 0.08}, {"state": "the arriving gas", "is": "a molecule of HCl", "lengths_Å": {"Cl89–H90": 1.28}, "stiff_vibrations_per_cm": [2979], "bonded_neighbours_Å": {"Cl89": "H90 1.28", "H90": "Cl89 1.28"}, "hirshfeld_charges_e": {"Cl89": -0.11, "H90": 0.11}, "homo_lumo_gap_eV": {"r²SCAN+rVV10": 7.79, "HSE06-D3(BJ)": 8.3}}, {"state": "the adsorbed complex", "is": "a minimum off the path, the lowest that was found with the gas whole, which may lie at another site", "energy_eV": -0.38, "lengths_Å": {"Cl89–H90": 1.35, "H90–O84": 1.56, "H90–C85": 2.28}, "stiff_vibrations_per_cm": [1980, 2044, 2058, 2064], "bonded_neighbours_Å": {"O84": "C85 1.43, Ge49 1.85", "C85": "H86 1.09, H87 1.09, H88 1.10, O84 1.43", "Cl89": "H90 1.35", "H90": "Cl89 1.35"}, "hirshfeld_charges_e": {"O84": -0.19, "C85": -0.04, "Cl89": -0.17, "H90": 0.06}, "gap_eV": {"r²SCAN+rVV10": 2.13, "HSE06-D3(BJ)": 2.47}, "dipole_e_Å": -0.3}, {"state": "the path's start", "is": "a minimum", "energy_eV": -0.17, "lengths_Å": {"Ge49–Cl89": 4.7, "Ge57–H90": 3.1, "Cl89–H90": 1.29, "Ge49–Ge57": 2.45}}, {"state": "the saddle", "is": "a saddle", "energy_eV": 1.46, "lengths_Å": {"Ge49–Cl89": 2.8, "Ge57–H90": 1.69, "Cl89–H90": 1.95, "Ge49–Ge57": 2.98}, "angles_deg": {"H90–Cl89–Ge49": 40, "Ge57–Ge49–Cl89": 74, "Cl89–H90–Ge57": 146, "Ge49–Ge57–H90": 32}, "imaginary_wavenumber_per_cm": 358, "stiff_vibrations_per_cm": [1397, 2052, 2085, 2106], "bonded_neighbours_Å": {"Ge49": "O84 1.78, H90 1.80, Ge55 2.45, Ge45 2.52, Ge57 2.98", "Ge57": "H80 1.54, H90 1.69, Ge51 2.41, Ge40 2.43, Ge49 2.98", "Cl89": "none", "H90": "Ge57 1.69, Ge49 1.80"}, "hirshfeld_charges_e": {"Ge49": 0.27, "Ge57": 0.11, "Cl89": -0.29, "H90": -0.04}, "gap_eV": {"r²SCAN+rVV10": 1.74, "HSE06-D3(BJ)": 2.12}, "dipole_e_Å": -0.46}, {"state": "the path's end", "is": "a minimum", "energy_eV": 0.48, "lengths_Å": {"Ge49–Cl89": 2.22, "Ge57–H90": 1.54, "Cl89–H90": 2.75, "Ge49–Ge57": 3.46}, "stiff_vibrations_per_cm": [2033, 2049, 2097, 2099], "bonded_neighbours_Å": {"Ge49": "O84 1.81, Cl89 2.22, Ge55 2.46, Ge45 2.49", "Ge57": "H80 1.53, H90 1.54, Ge40 2.39, Ge51 2.41", "Cl89": "Ge49 2.22", "H90": "Ge57 1.54"}, "hirshfeld_charges_e": {"Ge49": 0.25, "Ge57": 0.1, "Cl89": -0.12, "H90": -0.09}, "gap_eV": {"r²SCAN+rVV10": 1.92, "HSE06-D3(BJ)": 2.3}, "dipole_e_Å": -0.07}]}, "structures": {"about": "Positions in Å of the reacting groups and the atoms that hold them, with the vacuum along +z. The minima and saddles are r²SCAN+rVV10's. The slab is periodic in its plane, so two bonded atoms may be printed a cell apart.", "the path's start": "Ge40 8.00 4.25 13.23; Ge45 6.00 0.00 13.19; Ge49 5.99 1.43 15.14; Ge51 10.01 1.42 15.23; Ge55 3.98 2.82 15.24; Ge57 8.02 2.81 15.20; H80 8.01 3.74 16.45; O84 6.01 0.16 16.42; Cl89 6.19 4.25 18.89; H90 6.85 4.02 17.80", "the saddle": "Ge40 7.97 4.27 13.18; Ge45 6.03 0.06 13.29; Ge49 5.77 1.36 15.43; Ge51 10.03 1.37 15.20; Ge55 3.87 2.89 15.28; Ge57 8.25 3.00 15.24; H80 8.59 4.03 16.34; O84 5.90 -0.19 16.30; Cl89 6.05 2.63 17.91; H90 6.95 2.48 16.19", "the path's end": "Ge40 8.11 4.37 13.09; Ge45 5.96 -0.08 13.34; Ge49 5.45 1.00 15.53; Ge51 9.97 1.47 15.18; Ge55 3.89 2.89 15.30; Ge57 8.18 3.08 15.11; H80 8.15 3.95 16.38; O84 4.27 -0.18 16.23; Cl89 6.91 0.90 17.20; H90 6.78 2.48 14.94"}, "run_times": ["relaxations with the learned potential PET-MAD and D3(BJ) (88 atoms): 184 s on 8 vCPUs (AMD EPYC).", "search for the step's paths with the learned potential PET-MAD and D3(BJ) (90 atoms): 1,185 s on 16 vCPUs (Intel Xeon).", "starts for a second search with the learned potential PET-MAD and D3(BJ) (90 atoms): 297 s on 8 vCPUs (AMD EPYC).", "searches for saddles and their ends with a learned potential, and not DFT (90 atoms): 47 s on one shared H100.", "single points on a second search's paths with the learned potential PET-MAD and D3(BJ) (90 atoms): 35 s on 4 vCPUs (AMD EPYC).", "search for the lowest product with the learned potential PET-MAD and D3(BJ) (90 atoms): 266 s on 16 vCPUs (AMD EPYC).", "first guesses at the step's saddles with the learned potential PET-MAD and D3(BJ) (90 atoms): 322 s on 16 vCPUs (AMD EPYC).", "relaxations with a learned potential, and not DFT (90 atoms): 15 s on one shared H100.", "checks of the proposed structures with the learned potential PET-MAD and D3(BJ) (90 atoms): 15 s on 8 vCPUs (Intel Xeon).", "single points of a molecule or a capped cluster in HSE06-D3(BJ), ωB97M-V, r²SCAN+rVV10, in a triple-zeta basis, in PySCF, 4 runs (21 to 23 atoms): 233 to 304 s each on 16 vCPUs (AMD EPYC, Intel Xeon).", "single points of a molecule or a capped cluster in HSE06-D3(BJ), ωB97M-V, r²SCAN+rVV10, in a triple-zeta basis, in PySCF (2 atoms): 6 s on 8 vCPUs (AMD EPYC)."]}